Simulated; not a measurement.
{"formula": "Cu2InGaTe2Se2", "space_group": "C2", "property": "point defect", "of": {"defect": "N on Te's site"}, "method": {"name": "DD-RSH-CAM supercell at one k-point, with the atoms held where r²SCAN+rVV10 left them after a search in PBEsol, and corrected for its size", "program": "VASP 6.6.1, with our DFT code for the band gap and the permittivities, and pydefect 0.10.1 for the correction", "known_error": "Four deep acceptors' levels were 0.4 to 1.2 eV deeper than measured."}, "notes": ["Those differ slightly, which adds to the error of any difference between the runs, and can by itself fail a check.", "Charges from +1 to −1 were calculated, in a supercell of 48 atoms whose images lie 11.0 Å apart. There, at one mean-value k-point, away from Γ, VASP relaxed seven defect structures with PBEsol, and then, with r²SCAN+rVV10, the best at each charge that the defect held. A relaxation stops, often at its first step in the second functional, once it is predicted to gain under 4 meV more in the first or 8 meV in the second, and that gain is counted. One that runs out of steps may have up to 50 meV left. The size correction (after Kumagai and Oba) uses a static permittivity of 12.0 to 12.6 by axis, from our DFT code's perturbation theory with r²SCAN. That functional gives this crystal a direct gap of only 0.38 eV, so the permittivity is a rough one, from a coarse k-mesh that avoids the points of high symmetry.", "Only the nearest neighbours are listed, so longer bonds may be left out.", "A shallow level's depth isn't the hybrid's own, since the model takes its mass and permittivity from the study in r²SCAN.", "The remaining notes are on the crystal's structure and ground state.", "r²SCAN+rVV10 puts Cu's and Ag's filled d levels too high, so such a compound's gap is typically 0.6 to 1.1 eV too narrow, and can close.", "With spin–orbit coupling a gap in r²SCAN+rVV10 is usually too narrow, so it needn't be nearer the real one than the gap without."], "caution": "Some of these results are doubtful; see the notes after them.", "structure": {"cell": {"a": 8.336, "b": 11.744, "c": 5.893, "beta": 134.89}, "sites": [["Cu", "2a", 0, 0, 0], ["Cu", "2b", 0, 0.2748, 0.5], ["In", "2a", 0, 0.5055, 0], ["Ga", "2b", 0, 0.769, 0.5], ["Te", "4c", 0.2236, 0.1433, 0.9858], ["Se", "4c", 0.2354, 0.8826, 0.4725]], "relaxed_in": "r²SCAN+rVV10", "starting_structure": "a calculated one from the Materials Project"}, "values": {"host_band_gap_eV": 1.29, "stable_charges": [0, -1], "transition_levels": [{"charges": "0/-1", "above_valence_band_eV": 0.03, "below_conduction_band_eV": 1.26, "kind": "shallow acceptor"}]}, "ground_state": {"method": "r²SCAN+rVV10", "program": "our DFT code", "energy_above_hull_meV_per_atom": 34, "magnetic_order": "none"}, "notes_on_the_results": {"notes": ["VASP then ran DD-RSH-CAM on two of the defect's structures and on the perfect cell, with the atoms held. Those are the states that were stable in r²SCAN or might become so, and the hybrid hasn't tested any other charge. The valence-band top is the perfect cell's highest level, moved by r²SCAN's step from its k-point to the true top, and the gap of 1.3 eV is DD-RSH-CAM's by our DFT code. These values leave out spin–orbit coupling, which narrows the ground state's gap by 0.11 eV. DD-RSH-CAM's share of exact exchange falls from 100% at short range to 9% at long range, which is the inverse of the crystal's electronic permittivity, and is half way between at 0.4 Å. In our tests DD-RSH-CAM gives Cu₂O its measured gap, but makes those of CuCl, CuBr and CuI 0.5 to 0.8 eV too wide.", "As the Fermi level rises through the gap, the defect's charge goes from 0 to −1. (0/−1) is shallow: no deeper state of its hole was found, and a hydrogen-like model with a calculated band mass of 0.35 free-electron masses binds it by roughly 0.031 eV. No positive state was found to be stable in the gap.", "Counting from the valence-band top, the study from r²SCAN+rVV10's energies, in HSE06's gap of 1.0 eV, has (0/−1) shallow, about 0.031 eV from the valence-band top by a hydrogen-like model.", "At a charge of −1, it has 1 Ga at 1.92 Å, 2 Cu at 1.94 Å and 1 In at 2.16 Å, where Te had 2 Cu at 2.55 Å, 1 Ga at 2.61 Å and 1 In at 2.77 Å, and lies 0.3 Å off the site, and 2 Cu atoms have moved 0.8 to 0.9 Å towards the defect's site.", "In DD-RSH-CAM some of the charge is in a band at a charge of 0, so that state is left out.", "At a charge of −1, DD-RSH-CAM leaves a force of 1.2 eV/Å, net of any in the perfect cell, on an atom, so that state might gain up to some tenths of an eV by relaxing.", "These further numbers aren't settled. A state at a charge of 0 isn't counted, since some of the charge is in a band. If it is counted, then by DD-RSH-CAM's own states, at 0 and −1, (0/−1) lies 0.05 eV above the valence-band top. The energy of so spread a hole depends on the cell. At its one k-point, the perfect crystal's highest filled level lies 0.16 eV below the valence-band top, and the hole gains up to 0.16 eV by exchange with itself."]}, "run_times": {"this_property": ["Our DFT code, r²SCAN DFPT permittivity and Born charges with their ground state (8 atoms, 200 k-points, further k-points of its own for the field's response): 14 s on one H100 GPU.", "Our DFT code, RPA@r²SCAN dielectric matrix at one q-point with its ground state (8 atoms, 4 k-points, 853 empty bands, 150 eV screening cutoff): 33 s on 16 vCPUs (AMD EPYC).", "Our DFT code, DD-RSH-CAM single point (8 atoms, 75 k-points): 2.2 min on 16 vCPUs (AMD EPYC).", "Our DFT code, DD-RSH-CAM's screened stand-in single point with band energies (8 atoms, 75 k-points, bands at 2 k-points): 2.6 min on 16 vCPUs (AMD EPYC).", "Our DFT code, r²SCAN single point, 2 runs (8 atoms): 21 s (48 k-points) and 23 s (200 k-points) on 4 vCPUs.", "Our DFT code, r²SCAN single point with band energies (8 atoms, 128 k-points, bands at 180 k-points): 18 s on 16 vCPUs (AMD EPYC).", "Our DFT code, r²SCAN single point with band energies, 2 runs (8 atoms): 15 s (128 k-points, bands at 5 k-points) and 19 s (112 k-points, bands at 4 k-points) on 4 vCPUs.", "Our DFT code, HSE06 single point with band energies (8 atoms, 75 k-points, bands at 2 k-points): 2.3 min on 16 vCPUs (AMD EPYC).", "Our DFT code, HSE06 single point (8 atoms, 75 k-points): 77 s on 16 vCPUs (AMD EPYC).", "Our DFT code, r²SCAN DFPT permittivity and Born charges with their ground state (8 atoms, 45 k-points): 8.3 min on 4 vCPUs (Intel Xeon 6975P-C).", "Our DFT code, r²SCAN DFPT Γ-point phonons with their ground state (8 atoms, 45 k-points): 45 min on 4 vCPUs (Intel Xeon 6975P-C).", "pydefect, finite-size charge corrections, 7 runs: 2 to 3 s each on 4 vCPUs (AMD EPYC), summing to 15 s.", "Its runs, timed or not, include those on the perfect crystal, and the semilocal search for the defect's structures."]}}